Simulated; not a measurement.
{"material": "amorphous SiO₂/largely crystalline HfO₂ with an oxide layer of 75% Ga and 25% Nd", "family": "dipole layers between amorphous silica and largely crystalline hafnia", "design": {"dopant": "Ga", "codopant": "Nd", "share": 25}, "added_cations_1e14_per_cm2": {"Ga": 5.44, "Nd": 1.81}, "method": "Learned potentials made this structure. NEP89 quenched the two films, and PET-MAD relaxed them, and then, with every mass set to 25 u, melted the middle of the stack at 5000 K, held it at 3200 K for 4.5 ps, cooled it to 1400 K in 9 ps and then to 100 K, and relaxed it. r²SCAN in our DFT code at 500 eV (PAW, Γ point, dipole correction) then relaxed it for up to 12 steps, towards 0.12 eV/Å. Atoms tagged 0 stayed where the potentials put them, and those tagged 2 moved as one body. The undoped stacks' and crystalline oxides' values were calculated beforehand in our DFT code, with the same PAW files. A threshold shift is the vacuum step of a blank, which is the same stack with a layer of HfO₂, less this stack's. The learned potential is poor for open 4f shells, so it melted La in place of Nd, and only the DFT relaxation tells the two apart. There Nd is trivalent, with its 4f electrons held in the core, so their levels are left out of the gap.", "check_against_measurements": "This method missed its check: for six elements, differences between mean shifts were 0.32 V off, where 0.25 was allowed and predicting no change gives 0.44. That supports a large change's direction, and not its size. The other quantities are unchecked. No measured shift was compared for Ga. No measured shift was compared for Nd.", "limits": "There is no silicon channel, gate metal or fixed charge, and the layer was put at the interface by hand. The potentials have no explicit long-range electrostatics. PET-MAD's energies favour large dipoles more than r²SCAN's do, so it probably exaggerates differences between layers. The slab's free faces can set its gap. The melt's height is fixed by an assumed volume for each oxide, which the added thickness mostly repeats.", "note": "This is one small glass. Its step scatters from glass to glass by 0.6 to 1.2 V, depending on the layer, so only the mean of many is a prediction. A state's shares are as our DFT code divides it among the atoms, and another division would give other shares.", "caution": "Some of these results are doubtful; see the notes after them.", "zero_of_the_shifts": "The blank only adds HfO₂ to HfO₂, which should shift nothing, yet its vacuum step lies 0.26 ± 0.05 V from that of the stack with no layer, for an unknown cause. So the zero of these shifts is unsure by about that much, and those from the blank were mostly more negative than the measured ones. This layer's mean shift is negative from the blank and positive from the stack with no layer, so the calculation doesn't show which way it moves a threshold.", "threshold_shift_of_all_cells_V": {"mean": -0.177, "standard_error": 0.075, "cells": 128, "mean_from_the_stack_with_no_layer": 0.088}, "r2SCAN": {"vacuum_step_hafnia_less_silica_eV": 0.202, "slab_gap_eV": 3.586, "highest_filled_state_shares": {"O": 0.95, "Si": 0.01, "Hf": 0.03, "Ga": 0.0, "Nd": 0.0}, "lowest_empty_state_shares": {"O": 0.59, "Si": 0.33, "Hf": 0.0, "Ga": 0.02, "Nd": 0.05}, "threshold_shift_V": -1.468, "largest_force_left_eV_per_angstrom": 0.115, "dopants": {"Ga": {"effective_coordination_number": 4.11, "oxygen_bond_angstrom": 1.875, "share_of_its_oxygens_on_Si": 0.21, "share_of_its_oxygens_on_Hf": 0.68}, "Nd": {"effective_coordination_number": 4.34, "oxygen_bond_angstrom": 2.346, "share_of_its_oxygens_on_Si": 0.6, "share_of_its_oxygens_on_Hf": 0.4}}, "Si_O_Si_bridges": 42, "oxygens_on_one_Si": 12, "O_O_bonds": 0}, "structure_from_the_learned_potentials": {"cell_angstrom": [10.5, 10.5, 29.0], "elements": "O O Si O O O O O O Si Si O Si Si Si O O O Si O O O Si O O O Si Si O O Si O O O Si O Si O O Si O O O O O Si O Si O Si Si O O Si Si Si O O O O O Si O O O O Si Si O O O O Hf O O Hf Hf O O Hf O O O Hf O O O O O O O O O Hf O O O Hf Hf O O Hf O Hf O O Hf O Hf O Hf O O O Hf O Hf Hf O O O O O Hf Hf O Hf Hf Hf Hf O O O O O O Hf O O O O Hf O O Ga Nd O Nd O Ga O Ga Ga Ga O O O Ga O O O O O O", "tags": "01111011100000101111101111100001011011100010001001100011011011101101010121122121111122211211222211222111122221212111122222112112111111221122222211111111111111111111", "positions_angstrom": [[4.499, 5.243, 8.189], [1.771, 2.575, 10.039], [5.686, 4.507, 12.437], [8.365, 9.1, 16.159], [10.412, 8.121, 14.164], [5.368, 9.921, 8.018], [8.477, 6.637, 15.283], [10.062, 0.213, 10.061], [10.023, 8.606, 11.679], [0.792, 3.009, 8.839], [7.914, 2.068, 6.565], [8.447, 5.785, 8.698], [2.76, 0.124, 5.824], [0.438, 2.083, 6.054], [7.859, 7.115, 9.507], [2.792, 8.955, 5.411], [0.338, 5.62, 14.81], [0.885, 8.366, 9.562], [10.079, 6.949, 15.315], [6.274, 7.532, 9.248], [7.984, 6.678, 11.057], [0.823, 3.657, 5.67], [5.045, 8.037, 10.256], [5.92, 1.285, 9.991], [8.758, 8.455, 9.312], [8.094, 1.436, 11.217], [9.887, 1.428, 13.729], [3.788, 9.513, 8.212], [1.086, 4.467, 8.12], [6.609, 2.054, 5.56], [2.963, 7.455, 6.242], [3.921, 6.839, 10.185], [4.731, 3.863, 5.934], [6.394, 3.077, 12.229], [4.324, 5.3, 9.791], [4.02, 1.155, 5.406], [2.454, 3.338, 11.333], [5.805, 0.588, 12.518], [5.745, 8.018, 11.714], [8.201, 5.135, 7.241], [9.337, 1.757, 5.812], [6.716, 5.608, 6.672], [10.411, 1.836, 12.209], [8.079, 3.522, 7.269], [2.84, 0.066, 7.444], [6.01, 0.874, 8.434], [5.474, 4.887, 10.823], [5.057, 2.26, 6.092], [9.622, 5.495, 6.471], [9.63, 1.617, 10.787], [6.52, 1.604, 11.499], [3.342, 8.028, 7.719], [1.396, 0.926, 5.364], [5.08, 5.308, 6.659], [9.362, 8.86, 13.154], [7.573, 7.659, 16.198], [7.493, 1.018, 7.755], [9.211, 10.4, 13.534], [4.445, 4.43, 13.518], [1.676, 6.366, 6.259], [2.991, 4.59, 10.324], [7.026, 7.153, 12.285], [9.867, 2.833, 9.695], [4.261, 6.503, 5.861], [4.032, 9.265, 9.856], [2.317, 7.035, 12.915], [0.707, 5.04, 6.608], [10.071, 9.103, 10.083], [0.707, 1.94, 7.636], [3.474, 2.278, 11.913], [5.08, 1.998, 7.705], [7.881, 8.179, 13.192], [9.105, 4.65, 22.097], [5.448, 10.149, 19.948], [5.398, 10.34, 16.495], [3.853, 2.063, 23.202], [7.353, 2.064, 23.204], [0.342, 4.687, 18.016], [5.602, 6.012, 23.577], [2.09, 8.281, 17.29], [2.022, 10.279, 20.069], [3.707, 7.244, 17.929], [5.749, 7.3, 19.391], [9.22, 8.78, 18.217], [0.349, 8.787, 21.821], [9.106, 3.208, 23.626], [3.853, 8.786, 21.818], [7.954, 7.118, 17.705], [9.153, 2.137, 19.83], [3.857, 6.064, 21.619], [7.324, 4.45, 18.094], [0.079, 7.558, 16.745], [7.348, 8.785, 21.819], [9.098, 9.899, 22.104], [7.351, 6.066, 21.619], [9.099, 0.764, 23.576], [2.163, 5.087, 19.867], [0.314, 6.108, 19.54], [5.601, 9.902, 22.107], [7.358, 3.536, 21.81], [2.102, 3.205, 23.62], [0.401, 0.932, 19.497], [5.695, 2.977, 16.147], [2.178, 5.415, 14.235], [9.162, 7.358, 19.707], [0.354, 6.066, 21.617], [5.606, 4.652, 22.095], [5.602, 0.767, 23.583], [0.35, 7.309, 23.207], [9.256, 10.12, 19.87], [3.852, 7.31, 23.207], [9.093, 4.81, 19.945], [9.097, 8.454, 23.631], [5.691, 4.864, 20.026], [9.106, 3.39, 18.328], [2.723, 4.105, 15.7], [7.406, 6.09, 19.439], [0.352, 2.063, 23.201], [2.101, 6.01, 23.573], [3.856, 3.534, 21.809], [2.102, 0.764, 23.574], [0.349, 0.815, 21.618], [7.299, 9.62, 18.377], [7.288, 0.837, 19.414], [7.348, 7.31, 23.208], [2.723, 1.649, 17.076], [2.09, 3.542, 17.944], [2.101, 9.897, 22.102], [5.358, 8.754, 17.966], [4.069, 5.935, 19.445], [0.64, 1.315, 14.736], [0.272, 2.197, 17.679], [2.171, 2.279, 19.523], [5.499, 1.984, 19.039], [3.859, 0.815, 21.62], [2.101, 8.453, 23.63], [3.726, 0.784, 19.479], [3.529, 9.755, 18.076], [7.349, 0.816, 21.62], [0.354, 3.535, 21.807], [5.598, 8.457, 23.636], [2.105, 4.649, 22.095], [9.102, 6.012, 23.575], [5.604, 3.21, 23.622], [3.759, 0.446, 16.09], [1.527, 6.699, 10.927], [1.713, 4.318, 12.426], [7.215, 0.949, 15.555], [2.507, 7.228, 15.428], [5.713, 3.473, 17.937], [1.25, 7.719, 19.002], [3.97, 0.771, 12.855], [2.435, 8.572, 14.124], [4.273, 3.286, 15.058], [7.875, 1.809, 17.669], [4.0, 4.324, 18.134], [6.559, 5.779, 12.996], [1.013, 0.855, 16.436], [0.418, 10.098, 17.758], [3.052, 9.725, 12.917], [8.678, 2.236, 14.374], [4.043, 1.503, 14.569], [2.27, 9.808, 15.737], [5.982, 7.756, 16.244]]}, "structure_after_r2SCAN": {"cell_angstrom": [10.5, 10.5, 29.0], "elements": "O O Si O O O O O O Si Si O Si Si Si O O O Si O O O Si O O O Si Si O O Si O O O Si O Si O O Si O O O O O Si O Si O Si Si O O Si Si Si O O O O O Si O O O O Si Si O O O O Hf O O Hf Hf O O Hf O O O Hf O O O O O O O O O Hf O O O Hf Hf O O Hf O Hf O O Hf O Hf O Hf O O O Hf O Hf Hf O O O O O Hf Hf O Hf Hf Hf Hf O O O O O O Hf O O O O Hf O O Ga Nd O Nd O Ga O Ga Ga Ga O O O Ga O O O O O O", "tags": "01111011100000101111101111100001011011100010001001100011011011101101010121122121111122211211222211222111122221212111122222112112111111221122222211111111111111111111", "positions_angstrom": [[4.499, 5.243, 8.189], [1.844, 2.477, 9.915], [5.829, 4.418, 12.346], [8.605, 8.726, 15.789], [10.568, 7.825, 13.843], [5.368, 9.921, 8.018], [8.685, 6.286, 14.856], [10.19, 0.109, 9.85], [10.054, 8.54, 11.514], [0.792, 3.009, 8.839], [7.914, 2.068, 6.565], [8.447, 5.785, 8.698], [2.76, 0.124, 5.824], [0.438, 2.083, 6.054], [7.832, 7.122, 9.468], [2.792, 8.955, 5.411], [0.57, 5.307, 14.463], [0.87, 8.134, 9.408], [10.279, 6.61, 14.949], [6.242, 7.518, 9.231], [7.983, 6.666, 11.003], [0.823, 3.657, 5.67], [5.012, 8.0, 10.261], [5.97, 1.269, 9.985], [8.735, 8.441, 9.21], [8.225, 1.242, 11.118], [10.163, 1.265, 13.59], [3.788, 9.513, 8.212], [1.086, 4.467, 8.12], [6.609, 2.054, 5.56], [2.963, 7.455, 6.242], [3.914, 6.778, 10.172], [4.731, 3.863, 5.934], [6.626, 3.038, 12.103], [4.383, 5.258, 9.782], [4.02, 1.155, 5.406], [2.6, 3.148, 11.201], [6.021, 0.524, 12.5], [5.741, 7.957, 11.704], [8.201, 5.135, 7.241], [9.337, 1.757, 5.812], [6.716, 5.608, 6.672], [10.596, 1.624, 12.038], [8.079, 3.522, 7.269], [2.84, 0.066, 7.444], [6.01, 0.874, 8.434], [5.572, 4.838, 10.753], [5.057, 2.26, 6.092], [9.622, 5.495, 6.471], [9.747, 1.459, 10.668], [6.682, 1.537, 11.446], [3.342, 8.028, 7.719], [1.396, 0.926, 5.364], [5.08, 5.308, 6.659], [9.476, 8.712, 13.028], [7.806, 7.286, 15.819], [7.493, 1.018, 7.755], [9.401, 10.249, 13.476], [4.563, 4.212, 13.368], [1.676, 6.366, 6.259], [3.081, 4.474, 10.253], [7.045, 7.116, 12.248], [9.902, 2.798, 9.699], [4.261, 6.503, 5.861], [4.024, 9.24, 9.844], [2.512, 6.777, 12.669], [0.707, 5.04, 6.608], [10.124, 8.989, 9.927], [0.707, 1.94, 7.636], [3.657, 2.069, 11.672], [5.08, 1.998, 7.705], [7.936, 8.158, 13.101], [9.419, 4.176, 21.657], [5.712, 9.697, 19.489], [5.747, 9.972, 16.128], [4.168, 1.589, 22.762], [7.668, 1.59, 22.764], [0.611, 4.286, 17.581], [5.917, 5.538, 23.137], [2.355, 7.935, 16.965], [2.347, 9.831, 19.618], [3.944, 6.873, 17.632], [6.056, 6.834, 18.976], [9.535, 8.326, 17.834], [0.664, 8.312, 21.381], [9.42, 2.733, 23.186], [4.167, 8.311, 21.378], [8.229, 6.688, 17.286], [9.44, 1.693, 19.392], [4.171, 5.59, 21.179], [7.645, 4.007, 17.642], [0.308, 7.187, 16.373], [7.662, 8.31, 21.379], [9.412, 9.424, 21.664], [7.665, 5.591, 21.179], [9.413, 0.29, 23.137], [2.457, 4.647, 19.397], [0.583, 5.669, 19.12], [5.915, 9.428, 21.667], [7.672, 3.061, 21.371], [2.416, 2.731, 23.18], [0.714, 0.503, 19.1], [5.967, 2.564, 15.774], [2.448, 5.129, 14.04], [9.424, 6.895, 19.31], [0.668, 5.592, 21.177], [5.92, 4.178, 21.656], [5.916, 0.293, 23.143], [0.664, 6.835, 22.767], [9.588, 9.67, 19.457], [4.166, 6.836, 22.767], [9.398, 4.347, 19.505], [9.412, 7.979, 23.191], [6.017, 4.39, 19.58], [9.41, 2.944, 17.882], [2.894, 3.754, 15.487], [7.713, 5.635, 19.006], [0.666, 1.588, 22.761], [2.415, 5.536, 23.133], [4.17, 3.06, 21.369], [2.416, 0.289, 23.134], [0.664, 0.341, 21.178], [7.611, 9.14, 18.04], [7.6, 0.386, 18.991], [7.662, 6.835, 22.768], [3.1, 1.239, 16.875], [2.368, 3.177, 17.639], [2.415, 9.423, 21.662], [5.648, 8.353, 17.626], [4.392, 5.497, 19.04], [1.009, 1.065, 14.434], [0.618, 1.794, 17.303], [2.437, 1.879, 19.221], [5.829, 1.559, 18.654], [4.173, 0.341, 21.18], [2.415, 7.979, 23.19], [4.0, 0.41, 19.048], [3.832, 9.366, 17.623], [7.663, 0.341, 21.18], [0.668, 3.061, 21.367], [5.913, 7.982, 23.196], [2.419, 4.175, 21.656], [9.416, 5.538, 23.135], [5.918, 2.735, 23.182], [4.094, 0.06, 15.81], [1.548, 6.475, 10.782], [1.837, 4.059, 12.302], [7.527, 0.568, 15.178], [2.796, 6.91, 15.137], [6.028, 3.058, 17.574], [1.423, 7.338, 18.603], [4.127, 0.552, 12.634], [2.732, 8.286, 13.818], [4.457, 2.947, 14.865], [8.195, 1.327, 17.238], [4.325, 3.91, 17.727], [6.6, 5.728, 12.943], [1.378, 0.486, 16.092], [0.742, 9.694, 17.35], [3.346, 9.438, 12.596], [9.021, 2.107, 14.286], [4.073, 1.222, 14.338], [2.555, 9.473, 15.368], [6.218, 7.37, 15.875]]}, "notes_on_the_results": {"known_limit": "Where our DFT code holds a lanthanide's 4f shell in the core, it uses pslibrary's PAW files with an added f projector. That projector was set by agreement with VASP, so a repeat in VASP isn't wholly independent. "}, "run_times": ["melt and quench of 2 cells with the learned potential PET-MAD, 64 runs (164 atoms): 2,640 to 5,559 s each on 4 vCPUs (AMD EPYC, Intel Xeon).", "r²SCAN relaxation in our DFT code, 128 runs (164 atoms): 117 to 1,167 s each on 16 vCPUs (AMD EPYC, Intel Xeon).", "HSE06 single point in our DFT code, 4 runs (164 atoms): 481 to 775 s each on 16 vCPUs (AMD EPYC, Intel Xeon)."]}